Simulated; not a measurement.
{"formula": "Rb2MgHF3", "space_group": "Immm", "property": "refractive index and optical absorption", "method": {"name": "r²SCAN by independent particles, moved to HSE06's gap, without excitons, local fields, phonons or spin–orbit coupling", "program": "dft", "known_error": "In our tests on 54 crystals with direct gaps over 1.2 eV, it missed the refractive index measured below the gap by 3% on average, while Abbe numbers were about a quarter too high, and absorption near the edge was often only half the measured."}, "notes": ["The onsets rest on HSE06's gap, which is too narrow in such halides, and leave out excitons, which lower a real edge and so take back part of that error. In our tests on five, that gap lay from 1.5 eV under the measured edge of absorption to 0.3 above it.", "Coordinates of k are in the reciprocal axes of the conventional cell.", "The remaining notes are on the crystal's structure and ground state.", "The gap in r²SCAN is typically 20 to 30% too narrow, by our tests."], "structure": {"cell": {"a": 4.046, "b": 4.07, "c": 13.83}, "sites": [["Rb", "4i", 0, 0, 0.3507], ["Mg", "2a", 0, 0, 0], ["H", "2b", 0, 0.5, 0.5], ["F", "2d", 0.5, 0, 0.5], ["F", "4i", 0, 0, 0.1445]], "relaxed_in": "r²SCAN", "starting_structure": "a calculated one from the Alexandria database"}, "values": {"refractive_index_at_long_wavelengths": 1.5, "electronic_permittivity": 2.25, "refractive_index_at_589_nm": 1.51, "refractive_index_at_589_nm_by_polarisation": {"along a": 1.52, "along b": 1.51, "along c": 1.51}, "birefringence_at_long_wavelengths": 0.009, "birefringence_at_589_nm": 0.01, "abbe_number": 65, "onset_of_direct_absorption_at_1_per_μm_eV": 6.75, "onset_above_band_gap_eV": 0.71, "onset_of_direct_absorption_at_10_per_μm_eV": 7.32, "direct_absorption_at_589_nm_per_μm": 0, "efficiency_of_an_ideal_solar_cell_0.5_μm_thick_by_direct_absorption_percent": 0.0}, "ground_state": {"method": "r²SCAN", "program": "dft", "energy_above_hull_meV_per_atom": 16, "magnetic_order": "none"}, "notes_on_the_results": {"notes": ["Every transition is moved up by 0.81 eV, which makes the least direct gap 6.75 eV, as in HSE06. The band gap in HSE06 is 6.04 eV, and without phonons nothing is absorbed between the two.", "The transition across r²SCAN's least direct gap, at the zone-boundary point k = (0, 0, 1), is allowed: its Kane energy 2|p|²/m is 1.87 eV, as a mean over polarisations (0.00 along a, 0.00 along b and 5.6 along c).", "Some polarisation reaches 1 per μm at 6.75 eV, and at 7.18 eV all of them do, a spread of 0.44 eV. By axis, it is first reached at 7.18 eV along a, 7.17 eV along b and 6.75 eV along c.", "Up to 14 eV, the mean ε₂, smoothed by 0.1 eV, has peaks of 1.3 at 7.7 eV, 2.5 at 9.7 eV, 1.5 at 11.2 eV and 1.5 at 12.0 eV."]}, "run_times": {"this_property": ["HSE06 single point with band energies (7 atoms, 64 k-points, bands at 4 k-points): 6 s on 16 vCPUs (AMD EPYC).", "r²SCAN single point with independent-particle optics (7 atoms, 147 k-points, 51 bands, k·p interpolation between the k-points): 28 s on 4 vCPUs (Intel Xeon).", "r²SCAN single point with independent-particle optics (7 atoms, 147 k-points, 1 k-point for the optics, 17 empty bands): 9 s on 4 vCPUs (Intel Xeon).", "Together these used 4.1 vCPU-minutes."]}}